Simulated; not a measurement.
{"formula": "CaNi2P4", "space_group": "Fddd", "property": "electric field gradients and quadrupole couplings", "method": {"name": "r²SCAN", "program": "our DFT code", "known_error": "In our tests on 74 crystals, 83 quadrupole couplings of various elements lay typically 10% from the measured ones, and within 25% four times in five, though small ones can be far off."}, "notes": ["The gradients are for atoms at rest. Vzz is the tensor's principal value of largest size. A coupling is the size of eQVzz/h, for the isotope's tabulated quadrupole moment Q (Stone, IAEA, INDC(NDS)-0833, 2021).", "The gradient at Ni is less sure than the known error says. In our repeats of gradients over 0.3 × 10²¹ V/m² that passed our other checks, our DFT code's and VASP's sizes differed by over a quarter at 17 of 48 sites of Ni and 12 of 44 of Ir, against 4% of all others."], "caution": "Some of these results are doubtful; see the notes after them.", "values": {"sites": {"Ca": {"Vzz_1e21_V_per_m2": 1.57, "asymmetry": 0.78, "Vzz_axis": "along c", "isotope": "43Ca", "quadrupole_coupling_size_MHz": 1.55, "highest_NQR_line_MHz": 0.31}, "Ni": {"Vzz_1e21_V_per_m2": -1.93, "asymmetry": 0.52, "isotope": "61Ni", "quadrupole_coupling_size_MHz": 7.55, "highest_NQR_line_MHz": 3.94}, "P": {"Vzz_1e21_V_per_m2": 6.83, "asymmetry": 0.81}}}, "structure": {"origin_choice": 2, "cell": {"a": 5.13, "b": 9.254, "c": 19.026}, "sites": [["Ca", "8a", 0.125, 0.125, 0.125], ["Ni", "16g", 0.125, 0.125, 0.5043], ["P", "32h", 0.064, 0.3172, 0.5693]], "relaxed_in": "r²SCAN", "starting_structure": "a calculated one, made by putting other elements into a structure from the Materials Project or the Crystallography Open Database and relaxing it with the learned potential PET-OMat"}, "ground_state": {"method": "r²SCAN", "program": "our DFT code", "energy_above_hull_meV_per_atom": 29, "magnetic_order": "none"}, "notes_on_the_results": {"notes": ["At Ni and P, a coarser mesh of k-points may change the gradient by up to a quarter, or by 0.04 × 10²¹ V/m² where it is small.", "Where the asymmetry is near 1, Vzz's sign and axis say little."]}, "run_times": {"this_property": ["Our DFT code, r²SCAN single point with electric field gradients, 2 runs (14 atoms): 9 s (384 k-points) and 17 s (1,029 k-points) on 16 vCPUs (AMD EPYC)."]}}